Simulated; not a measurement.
{"step": "CuCl* + H* → Cu* + HCl*", "covered_by": "H*, 28 in the cell, or 19.2 a nm²", "face": "θ-CuAl₂(001)", "about": "Part of a network of reactions for the thermal atomic layer deposition of CuAl2 on itself. The slab was cut from the crystal at rev-vdW-DF2's lattice (a = 6.044, c = 4.870 Å), and is 7.1 Å thick, with its lowest 55% of atoms held and Al outermost. In rev-vdW-DF2 it had the lowest surface energy of 29 endings of 9 low-index faces that aren't polar, each in its smallest cell, at chemical potentials midway between those of the film's equilibria with its two neighbouring solids. In rev-vdW-DF2's tests of this slab with Cl, CO and an adatom, a finer k-mesh than the energies' moved an energy of adsorption by up to 0.07 eV (5.8%), a wider cell (where the site was the same) by 0.02 eV (1.8%), and more held layers by 0.10 eV (8.0%), where the percentages are of those energies' mean size. The film is taken to be this form of the crystal, though it may grow in another, or be amorphous.", "method": "Plane-wave PAW DFT in our DFT code. rev-vdW-DF2 made the structures and vibrations, from starts that learned potentials proposed, and r²SCAN+rVV10, optB88-vdW and RPBE are single points on those structures. optB88-vdW is close kin to rev-vdW-DF2, so their agreement shows little. RPBE has no dispersion, so it binds large fragments too weakly, to the slab and to each other. A star marks what is adsorbed. Energies are electronic, with no zero-point energy unless they say so. PET-MAD ran with D3 dispersion. The slab is Al64Cu24, with its lowest 48 atoms held, in a cell of 1.46 nm² by 25 Å, with a dipole correction. Its k-mesh is 3×3 for structures and 3×3 for energies, which are extrapolated from a Gaussian smearing of 0.2 eV. Each energy had a search for lower electronic states. rev-vdW-DF2's also tested for a magnet, and the other methods have spin only where it found one. In a bond or a structure the slab's atoms are marked (s) and the layer's (l), and z is from the slab's highest atom under the layer alone. Atoms count as bonded within 1.22 times the sum of their covalent radii plus 0.1 Å, and hollows of different stacking aren't told apart. Wavenumbers are with the slab held still, so by the reduced mass the stretch of a bond to one of its atoms is too low, by up to about half where that atom is much the lighter. The layer is held still too, so the stretch of a heavy atom's bond to one of its light atoms can be several times too low. The layer's copies are spectators, and whatever the equation names is added to them. Every structure has that same count, which stay whole on the slab but are arranged anew, and its energy is taken against the layer alone, as its own search arranged it, which needn't be the lowest way. What is added can squeeze the spectators into the rest of a small cell, which can cost more than on a wide face at this coverage. Only a metal atom that is added, bare or in a complex, may bond to spectators, and not if one of its ligands is their like. Any other bond to one counts as another species, and so as another step. Whether such a layer would form, or last at a process's temperature, isn't tested here. Each reactant and product is at its lowest found, in a cell of its own with the whole layer. But CuCl* was sought by landing the free molecule, so a lower form may lie behind a barrier. A path may pass through such a form, and the values still count from the given one.", "the_layer_alone_in_rev-vdW-DF2": {"copies_by_their_bonds": {"H to 1 Al": 16, "H to 2 Al": 12}, "copies_under_a_slab_atom": 4}, "search": "The learned potential PET-MAD began 18 scans and 40 guesses with the bonds half made, tried tops in 112 further arrangements of the spectators, and refined the lowest. DFT tried 1 of its lowest paths, and a lower one may exist. Moves between sites, of the spectators too, are taken to be faster than the step.", "known_errors": ["Against 15 barriers of small molecules on Ru, Rh, Ir and NiAl, derived from measurements (three are those of functionals that match molecular beams, one of them RPBE), the mean absolute error was 0.41 eV (46% of the mean size) in rev-vdW-DF2, 0.50 (55%) in r²SCAN+rVV10, 0.35 (39%) in optB88-vdW and 0.16 (18%) in RPBE. On average rev-vdW-DF2 put the 7 from the gas 0.56 eV (77%) too low, the 5 splittings on the surface 0.29 eV (31%) too low and the 3 recombinations 0.28 eV (22%) too high. In rev-vdW-DF2, 29 differences between them of over 0.2 eV (0.87 on average) were 58% off, and 86% had the right sign. So rev-vdW-DF2 missed our pass mark (0.2 eV and 25%, with differences under 50% off and 85% right in sign). RPBE met it. Trends between faces are barely tested. No measured case had a halogen, a precursor or a large ligand, or was on Mo or a silicide.", "In all 26 whole reactions that were checked against tabulated enthalpies (of metal halides, carbonyls and RuO₄), all four methods put the way from the gaseous precursor to the film too far uphill, by a mean 1.6 to 1.9 eV a molecule (47% to 57% of the mean size). Their spread doesn't show this error, and how it's shared among the steps is unknown.", "That check is of clean faces. Among spectators only two values were checked, water's binding among O on Ru and CO's barrier to burning among O on Rh (with 0.44 of a layer, against the measured 0.5), and the mean absolute error was 0.18 eV (20% of the mean size) in rev-vdW-DF2, 0.33 (37%) in r²SCAN+rVV10, 0.18 (21%) in optB88-vdW and 0.27 (30%) in RPBE. These are too few for a pass.", "A lower arrangement may exist. A fragment that is no step's reactant has seldom had such a start.", "Of 161 random states and tops on covered faces, a search twice as long from another seed found one lower by over 0.1 eV for 29 (18%), by 1.12 eV at most, and only a higher one for 25. It found one for 1 of the 2 that had none.", "In 14 random cases with no spin in the narrower cells, VASP's r²SCAN+rVV10 gave the saddles' heights over their two ends within 0.008 eV of this program's on average (1.0% of their mean size), and 0.04 eV at worst."], "outcome": "The top is a saddle that was converged on DFT's forces, with a negative curvature along its mode. DFT relaxations from its two sides gave the structures before and after it. Those could stop at 0.05 eV/Å, so either may be a shelf and no true minimum.", "top_above_the_reactants_eV": {"covered": {"r²SCAN+rVV10": 2.44, "optB88-vdW": 2.39}}, "top_above_the_products_eV": {"covered": {"r²SCAN+rVV10": 1.03, "optB88-vdW": 0.93, "RPBE": 1.46}, "clean": {"rev-vdW-DF2": 0.11, "r²SCAN+rVV10": 0.26, "optB88-vdW": 0.14, "RPBE": 0.02}}, "reaction_energy_eV": {"covered": {"rev-vdW-DF2": 1.31, "r²SCAN+rVV10": 1.41, "optB88-vdW": 1.46, "RPBE": 0.8, "range": "0.66 eV, 53% of their mean size (0.15 eV without RPBE)", "signs": "agree"}}, "rise_of_the_top_from_the_clean_face_eV": {"r²SCAN+rVV10": -0.01, "optB88-vdW": 0.41, "RPBE": 0.97, "signs": "too near zero to tell"}, "rates": {"about": "By transition-state theory, at kT/h over the highest in free energy of the top and the two sides, with no tunnelling, diffusion or count of equivalent paths. Where two fragments meet, a constant is per site, and is to be multiplied by both coverages. The adsorbate's atoms vibrate harmonically on a rigid slab, with imaginary modes and those under 50 cm⁻¹ raised to that, which understates the entropy of what is loosely bound. They leave out the layer's own vibrations and the entropy of its arrangements.", "°C": [200, 300, 400], "forward": {"rev-vdW-DF2_zero_point_change_to_the_top_eV": -0.09, "rev-vdW-DF2_prefactor_over_the_top_at_300_°C_per_s": "8.4e+12", "log10_rate_constant_per_s": {"rev-vdW-DF2": [-10.3, -6.2, -3.3], "r²SCAN+rVV10": [-12.2, -7.7, -4.6], "optB88-vdW": [-11.7, -7.3, -4.2], "RPBE": [-10.2, -6.1, -3.3], "range": [2.0, 1.6, 1.3], "range_without_RPBE": [1.9, 1.5, 1.3]}}, "backward": {"rev-vdW-DF2_zero_point_change_to_the_top_eV": -0.1, "rev-vdW-DF2_prefactor_over_the_top_at_300_°C_per_s": "3.6e+11", "log10_rate_constant_per_s": {"rev-vdW-DF2": [2.4, 4.0, 5.1], "r²SCAN+rVV10": [1.6, 3.4, 4.6], "optB88-vdW": [2.7, 4.2, 5.3], "RPBE": [-2.9, -0.4, 1.4], "range": [5.6, 4.6, 3.9], "range_without_RPBE": [1.1, 0.8, 0.7]}}}, "in_rev-vdW-DF2": {"apart": {"CuCl*": "Cu to 4 Al and 1 Cu; Cl to 1 Al; Cu to a spectator's H (×3)", "H*": "H to 2 Al", "Cu*": "Cu to 4 Al and 1 Cu; Cu to a spectator's H (×3)", "HCl*": "it lies clear of the slab"}, "along_the_path": {"before": {"eV_against_the_top_on_the_structures_mesh": -1.66, "parting_Cu1–Cl2_Å": 2.33, "forming_Cl2–H3_Å": 3.82, "bonded": "Cu to 4 Al and 1 Cu; Cl to 1 Al; H to 1 Cu; Cu to a spectator's H (×2)"}, "top": {"eV_against_the_top_on_the_structures_mesh": 0.0, "parting_Cu1–Cl2_Å": 3.4, "forming_Cl2–H3_Å": 1.51, "bonded": "Cu to 4 Al and 1 Cu; Cl to 1 Al; Cu to a spectator's H (×2)"}, "after": {"eV_against_the_top_on_the_structures_mesh": -0.46, "parting_Cu1–Cl2_Å": 3.61, "forming_Cl2–H3_Å": 1.32, "bonded": "Cu to 4 Al and 1 Cu; Cu to a spectator's H (×2)"}}, "at_the_top": {"bonds_to_the_slab_Å": {"Cu1–Al(s)": [2.44, 2.51, 2.53, 2.55], "Cu1–Cu(s)": [2.48], "Cl2–Al(s)": [2.44]}, "own_bonds_Å": {"Cl2–H3": 1.51}, "bader_charge_e": -0.75, "bader_charges_e": {"Cu1": -0.4, "Cl2": -0.5, "H3": 0.15}, "work_function_eV": {"the_layer_alone": 5.97, "with_it": 5.37}, "wavenumbers_cm-1": "727i 103 124 150 181 192 209 463 898", "to_the_nearest_spectators_Å": ["Cu1–H(l) 1.68", "Cu1–H(l) 1.69", "H3–H(l) 2.51"], "structure_Å": "Cu1 0.00 0.00 1.05; Cl2 -2.41 2.16 2.07; H3 -3.08 2.83 0.90; Cu(s) -0.19 0.05 -1.42; Al(s) -1.94 -1.20 -0.08; Al(s) -1.33 1.83 -0.09; Al(s) 1.04 -1.88 -0.10; Al(s) 1.81 1.31 -0.10; H(l) 0.98 -1.28 1.51; H(l) 1.01 1.29 1.45; H(l) -4.77 4.57 1.57"}}, "doubts": ["Some of these results are doubtful; see the notes after them."], "notes_on_the_results": {"doubts": ["Cu* on the clean face moves distant atoms of the slab by up to 0.63 Å, so its energy may include a change of the face itself.", "In rev-vdW-DF2 2 of 5 starts of HCl* on the clean face didn't stay as they were. The lowest of those became Cl* + H*, 1.48 eV below the given state, which may be short-lived.", "The top, with the layer, moves an atom of the slab by about 0.97 Å, so it doesn't simply lie on the face as that was cut."]}, "run_times": ["a search for a fragment's layers with the learned potential PET-MAD (123 atoms): 1,637 s on 16 vCPUs (AMD EPYC).", "anneals by molecular dynamics, and relaxations with a learned potential, and not DFT (116 atoms): 111 s on one shared H100.", "relaxations with a learned potential, and not DFT (116 atoms): 1 s on one shared H100.", "rev-vdW-DF2 relaxation of a slab in our DFT code, 5 runs (116 atoms): 55 to 245 s each on 16 vCPUs (AMD EPYC, Intel Xeon).", "rev-vdW-DF2 single point on a slab in our DFT code, with a search for lower electronic states, 4 runs (116 to 119 atoms): 70 to 624 s each on 16 vCPUs (AMD EPYC, Intel Xeon).", "a search for a fragment's poses with the learned potential PET-MAD (90 atoms): 260 s on 16 vCPUs (AMD EPYC).", "a search for a step's saddles with the learned potential PET-MAD, 2 runs (91 to 119 atoms): 2,453 to 3,776 s each on 16 vCPUs (AMD EPYC, Intel Xeon).", "a search for a fragment's poses among spectators with the learned potential PET-MAD (118 atoms): 1,334 s on 16 vCPUs (Intel Xeon).", "rev-vdW-DF2 search for a saddle and its ends in our DFT code, with the learned potential PET-MAD choosing the steps (119 atoms): 1,589 s on 32 vCPUs (Intel Xeon).", "r²SCAN+rVV10 single point on a slab in our DFT code, with a search for lower electronic states, 2 runs (116 to 119 atoms): 420 to 452 s each on 16 vCPUs (Intel Xeon).", "optB88-vdW single point on a slab in our DFT code, with a search for lower electronic states, 2 runs (116 to 119 atoms): 136 to 141 s each on 16 vCPUs (Intel Xeon).", "RPBE single point on a slab in our DFT code, with a search for lower electronic states, 2 runs (116 to 119 atoms): 40 to 79 s each on 16 vCPUs (Intel Xeon).", "rev-vdW-DF2 force constants of an adsorbate by finite differences in our DFT code (119 atoms): 602 s on 16 vCPUs (Intel Xeon)."]}